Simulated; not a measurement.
{"reaction": "[Bi(H₂O₂)(OH)(H₂O)₄]²⁺ + HO₂⁻ ⇌ [Bi(HO₂)₂(H₂O)₄]⁺ + H₂O", "what": "Binding of HO₂⁻, to give Bi(III) with 2 × peroxide, at a net charge of +1", "ligand": {"name": "peroxide", "as_a_neutral_molecule": "H₂O₂", "SMILES_without_its_movable_protons,_and_with_its_donors_numbered": "[O-:1][O-:2]"}, "about": "An equilibrium in water at 25 °C and infinite dilution, of the sort that decides what wet etches, cleans and polishes dissolve and keep in solution. A complex here has one central atom, and is given in its lowest form found, with whatever number of bound waters that has. Ions and ligands are crossed to fill series, so many of these species would really precipitate, polymerise or react further, or form too slowly to be seen, and none of that is considered.", "series": ["Binding of HO₂⁻, to give M(III) with 2 × peroxide, at a net charge of +1", "Binding of L, with a charge of −1, to give Bi(III) with 2 × L, at a net charge of +1", "Binding of HO₂⁻, to give Bi(III) with n × peroxide, at a net charge of +3 − n"], "method": {"solvent": "There are two models of the water, both inside a continuum. The fuller one gives each solute 12 explicit outer waters, beyond any that are bound to its centre. The other has no outer waters. The continuum has no hydrogen bonds, and hydrates small or highly charged ions too weakly, so without outer waters a reaction that neutralises charge is often too favourable by many powers of ten.", "structures": "The learned potential OrbMol-v2, with a cheap continuum and corrections from DFT, searched the number of bound waters, the donors, the protons' places, the shape and the conformation. The lowest forms were then relaxed in B3LYP-D4 by PySCF, in C-PCM water with SMD's radii, with def2-SVP on H to F, def2-TZVP on heavier atoms (less the main groups' f functions), and diffuse functions on N, chalcogens and halogens. They were ranked by their free energy in ωB97M-V, the main method, less 8 kJ/mol for each bound water, which is our estimate of its gain from outer waters. The lowest was given outer waters, as were any close second and any likely form with one or two more bound waters, which may last only among outer ones. The lowest of those was then taken, by that method and the potential's vibrations, or by DFT's own where those were in doubt. It's used in every method. The model with no outer waters uses the form from which that cluster was begun, which needn't be its own lowest. Except under its clusters, a species is described below as it is with no outer waters.", "outer_waters": "The learned potential searched about 250 arrangements of the outer waters on that form, and B3LYP-D4 relaxed the whole of the likeliest cluster in which the solute keeps its protons and ligands. Its vibrations are from one-sided differences of DFT's forces, less the potential's estimate of their anharmonic error. A solute X has the chemical potential of X(H₂O)₁₂, less that of (H₂O)₁₂ at a twelfth of the liquid's concentration. One minimum so stands for the liquid's many arrangements. Bound waters may come off as it relaxes, which leaves more than 12 outer ones, and those further ones are subtracted at water's own chemical potential. The solute's conformation isn't searched again among the waters, so it may keep an inner hydrogen bond that they would really open. A free ligand, or an ion with only water's ligands, usually has the mean of two or three independent searches. Any CCSD(T) value with outer waters is ωB97M-V's, plus what CCSD(T) changes in the reaction without them, in which each proton is for this counted as H₃O⁺ less H₂O. There is none if a species has another form among the waters.", "free_energies": "All methods share the terms for nuclear motion: a rigid rotor with B3LYP-D4's unscaled harmonic vibrations, from differences of its forces, with Grimme's free-rotor entropy for modes under about 100 cm⁻¹. Small imaginary wavenumbers, which waters' nearly free turns often give, count as real. The terms include the spin's multiplicity and the symmetry number, which for a complex and its clusters is that of its donors on the nearest ideal polyhedron, halved if it's chiral and its ligand isn't. A linear complex has the whole molecule's, if that is larger. Other forms, conformers and orbital degeneracy aren't counted. Solutes are at 1 mol/L, and water is the pure liquid.", "energies": "Final energies are single points by PySCF, in the def2-TZVPD basis with density fitting, in SMD's continuum of water at 25 °C, with SMD18's radii for Br and I and at least 2 Å for each metal. Elements past Kr have def2's scalar-relativistic core potentials, and there is no other relativity, no spin–orbit coupling and no counterpoise correction. The second continuum is C-PCM, with 1.2 times the van der Waals radii (1.32 Å for H, and at least 2.4 Å for metals) and no surface tensions. The values in a vacuum are on the same structures. There most ions with two or more negative charges don't bind their last electrons, which only the basis holds in. CCSD(T) is a composite estimate of its basis limit in a vacuum, with ωB97M-V's solvation energy added: Hartree–Fock in quadruple zeta, MP2's correlation extrapolated from triple and quadruple zeta (both by PySCF), and Psi4's DLPNO-CCSD(T) less its local MP2 in triple zeta, with its normal cut-offs, but for a tight one on pairs and looser ones on triples. The bases are jun-cc-pV(n+d)Z for H, B to F and Al to Cl, cc-pwCVnZ for the d block, and aug-cc-pwCVnZ less its highest diffuse shell for the heavier p block, with core potentials from Cu on. The d block's outer cores and the heavier p block's d shells are correlated, and other cores are frozen. On 14 small reactions of ours, the local approximation was 0.014 eV (0.6% of their mean size) from canonical CCSD(T) on average, and at most 0.04 eV (3%), and bound every complex a little too weakly.", "water": "With outer waters, a water molecule's chemical potential is the step from (H₂O)₁₂ to (H₂O)₁₃, by the means of about 16 searches of each. Without them, it's that of one molecule in the continuum, at 55.34 mol/L.", "properties": "Charges, spins and Wiberg's bond orders are of ωB97M-V's orbitals in SMD, in intrinsic atomic orbitals that are built on the free atoms' Hartree–Fock orbitals. The frontier levels are that calculation's too, where the lowest empty one is often a diffuse state, and the dipole is about the centre of mass.", "tests": "Of 464 species that were searched again with twice the starts, 13 came out over 14 kJ/mol lower with outer waters, which is 2.5 powers of ten in a constant, and 13 as much higher. The largest fall was 25 kJ/mol. Of 925 searches of outer waters on ions that had several, 1 ended over 25 kJ/mol above their middle one, or the lower of two. Such a stray is left out, but wouldn't be noticed in a complex with a ligand, which nearly always has only one. In 189 reactions with no outer waters, ωB97M-V/def2-QZVPPD was 2.9 kJ/mol from the main method on average (4.2% of their free energies' mean size). In 189 reactions with no outer waters, ωB97M-V by Psi4 was 0.9 kJ/mol from the main method on average (1.3% of their free energies' mean size).", "runs": "The runs below include those on rival forms, whose warnings needn't apply to the forms that are used."}, "results": [{"model": "with 12 outer waters", "equation": "[Bi(H₂O₂)(OH)(H₂O)₄]²⁺ + HO₂⁻ ⇌ [Bi(HO₂)₂(H₂O)₄]⁺ + H₂O", "known_error": "Against 553 binding constants that were measured, or follow from measured constants, ωB97M-V's values with 12 outer waters were 2.5 powers of ten off on average (50% of their mean size), with a mean error of +1.8. The other methods' average misses were: PBE0-D3(BJ) 3.3, r²SCAN-D4 2.9, CCSD(T) 2.5 (on 131). Between like-charged cases that differ only in the ion or the ligand, the 2741 changes were off by 67% of their measured mean size, and 92% of the 1754 of a power of ten or more had the right sign. Within one oxidation state, the 2708 changes were off by 67% of their measured mean size, and 92% of the 1736 of a power of ten or more had the right sign. The check of ωB97M-V, whose marks were 2 powers of ten, 50% and 85%, was missed. For the 172 with a ligand that we class, like this one, as binding by two donors, the mean error was +2.3, with a standard deviation of 1.8. For the 137 with this case's charges, the mean error was +1.3, with a standard deviation of 2.0. For the 3 with this ion, the mean error was +3.4. Too few have this ligand to give an error for those.", "scatter": "Independent searches of one solute's outer waters scatter by about 6 kJ/mol, which here is a standard deviation of about 1.5 in the value.", "log₁₀ K of binding": {"ωB97M-V": 6.9, "PBE0-D3(BJ)": 7.5, "r²SCAN-D4": 6.8, "CCSD(T)": 9.7}, "agreement": "The 4 methods agree in sign, and span 2.9, or 42% of ωB97M-V's value. They share the structures and the model of the water, whose errors aren't in that spread."}, {"model": "with no outer waters", "equation": "[Bi(H₂O₂)(OH)(H₂O)₄]²⁺ + HO₂⁻ ⇌ [Bi(HO₂)₂(H₂O)₄]⁺ + H₂O", "known_error": "Against 553 binding constants that were measured, or follow from measured constants, ωB97M-V's values with no outer waters were 9.3 powers of ten off on average (185% of their mean size), with a mean error of +9.3. The other methods' average misses were: PBE0-D3(BJ) 10.0, r²SCAN-D4 10.1, LC-ωPBE-D3(BJ) 10.4, CCSD(T) 9.1 (on 188). Between like-charged cases that differ only in the ion or the ligand, the 2741 changes were off by 121% of their measured mean size, and 93% of the 1754 of a power of ten or more had the right sign. Within one oxidation state, the 2708 changes were off by 120% of their measured mean size, and 93% of the 1736 of a power of ten or more had the right sign. The check of ωB97M-V, whose marks were 2 powers of ten, 50% and 85%, was missed. For the 172 with a ligand that we class, like this one, as binding by two donors, the mean error was +9.8, with a standard deviation of 4.6. For the 137 with this case's charges, the mean error was +7.7, with a standard deviation of 4.2. For the 3 with this ion, the mean error was +9.9. Too few have this ligand to give an error for those.", "log₁₀ K of binding": {"ωB97M-V": 17.2, "PBE0-D3(BJ)": 17.9, "r²SCAN-D4": 19.4, "LC-ωPBE-D3(BJ)": 16.6, "CCSD(T)": 20.0}, "agreement": "The 5 methods agree in sign, and span 3.4, or 20% of ωB97M-V's value. They share the structures and the model of the water, whose errors aren't in that spread.", "in_another_continuum": {"ωB97M-V in C-PCM": 28.7}}], "free_energy's_parts_kJ_per_mol": {"ωB97M-V energy in a vacuum": -1056.7, "ωB97M-V SMD solvation": 946.7, "B3LYP-D4 nuclear motion, with spin and symmetry": 11.9, "total with no outer waters": -98.1, "ωB97M-V change to the model with outer waters": 58.5, "total with 12 outer waters": -39.6}, "species": [{"species": "[Bi(H₂O₂)(OH)(H₂O)₄]²⁺", "spin": "singlet", "coordination_number": 6, "shape": "distorted pentagonal pyramidal", "bonds_to_the_centre": [{"donor": "OH of H₂O₂", "B3LYP-D4_lengths_Å": [2.656], "ωB97M-V_bond_orders": [0.17]}, {"donor": "OH", "B3LYP-D4_lengths_Å": [2.125], "ωB97M-V_bond_orders": [0.7]}, {"donor": "H₂O", "B3LYP-D4_lengths_Å": [2.447, 2.482, 2.502, 2.511], "ωB97M-V_bond_orders": [0.28, 0.25, 0.24, 0.24]}], "ωB97M-V_charges_e": {"Bi": 1.84, "H₂O₂": 0.02, "H₂O, on average": 0.15, "OH": -0.47}, "the_ligands'_movable_protons_are_on": {"O": 1, "O, bound to the centre": 1}, "most_positive_proton": {"on": "O", "ωB97M-V_charge_e": 0.437, "B3LYP-D4_bond_length_Å": 0.973}, "ωB97M-V_levels_eV": {"highest filled": -11.303, "lowest empty": 0.317}, "ωB97M-V_dipole_D": 9.37, "ωB97M-V_SMD_solvation_energy_kJ_per_mol": -1005.5, "CCSD_T1_diagnostic": 0.0131, "B3LYP-D4_zero_point_energy_kJ_per_mol": 366.7, "symmetry_number": 1, "searched": {"relaxations by the learned potential": 396, "constitutions ranked by DFT": 61, "forms that DFT began to relax": 13}, "other_forms": [{"form": "[Bi(HO₂)(H₂O)₇]²⁺", "spin": "singlet", "shape": "dodecahedral", "donors": {"O of HO₂": 1, "H₂O": 7}, "the_ligands'_movable_protons_are_on": {"O": 1}, "free_energy_above_it_with_no_outer_waters_kJ_per_mol": {"ωB97M-V": 8.9, "PBE0-D3(BJ)": 7.5, "r²SCAN-D4": 0.7, "LC-ωPBE-D3(BJ)": 15.8}}, {"form": "[Bi(HO₂)(H₂O)₅]²⁺", "spin": "singlet", "shape": "pentagonal pyramidal", "donors": {"O of HO₂": 1, "H₂O": 5}, "the_ligands'_movable_protons_are_on": {"O": 1}, "free_energy_above_it_with_no_outer_waters_kJ_per_mol": {"ωB97M-V": 1.2, "PBE0-D3(BJ)": 0.5, "r²SCAN-D4": -3.1, "LC-ωPBE-D3(BJ)": 3.7}}], "forms_compared_with_outer_waters": {"about": "Each is from its own search, and as DFT left it. Their free energies are by ωB97M-V and the learned potential's vibrations, and are unsure by about 10 kJ/mol. ", "forms": [{"form": "[Bi(H₂O₂)(OH)(H₂O)₄]²⁺", "spin": "singlet", "shape": "pentagonal pyramidal", "donors": {"OH of H₂O₂": 1, "H₂O": 4, "OH": 1}, "the_ligands'_movable_protons_are_on": {"O": 1, "O, bound to the centre": 1}, "free_energy_kJ_per_mol": 0}, {"form": "[Bi(HO₂)(H₂O)₆]²⁺", "spin": "singlet", "shape": "pentagonal bipyramidal", "donors": {"O of HO₂": 1, "H₂O": 6}, "the_ligands'_movable_protons_are_on": {"O": 1}, "free_energy_kJ_per_mol": 13}]}, "its_clusters_with_outer_waters": [{"hydrogen_bonds_given_to_the_outer_waters": 10, "hydrogen_bonds_taken_from_them": 4, "ωB97M-V_charge_on_them_e": 0.53, "B3LYP-D4_bonds_to_the_centre_Å": {"OH of H₂O₂": [2.7], "OH": [2.139], "H₂O": [2.393, 2.463, 2.484, 2.63]}, "ωB97M-V_chemical_potential_less_that_with_no_outer_waters_kJ_per_mol": -24.1}]}, {"species": "HO₂⁻", "spin": "singlet", "the_ligands'_movable_protons_are_on": {"O": 1}, "most_positive_proton": {"on": "O", "ωB97M-V_charge_e": 0.394, "B3LYP-D4_bond_length_Å": 0.971}, "ωB97M-V_most_negative_donor's_charge_e": -0.85, "ωB97M-V_levels_eV": {"highest filled": -8.121, "lowest empty": 1.699}, "ωB97M-V_dipole_D": 3.72, "ωB97M-V_SMD_solvation_energy_kJ_per_mol": -365.7, "CCSD_T1_diagnostic": 0.021, "B3LYP-D4_zero_point_energy_kJ_per_mol": 34.9, "symmetry_number": 1, "searched": {"relaxations by the learned potential": 88, "constitutions ranked by DFT": 1, "forms that DFT began to relax": 3}, "its_clusters_with_outer_waters": [{"hydrogen_bonds_given_to_the_outer_waters": 1, "hydrogen_bonds_taken_from_them": 5, "ωB97M-V_charge_on_them_e": -0.4, "ωB97M-V_chemical_potential_less_that_with_no_outer_waters_kJ_per_mol": -34.4}, {"hydrogen_bonds_given_to_the_outer_waters": 1, "hydrogen_bonds_taken_from_them": 5, "ωB97M-V_charge_on_them_e": -0.4, "ωB97M-V_chemical_potential_less_that_with_no_outer_waters_kJ_per_mol": -32.3}, {"hydrogen_bonds_given_to_the_outer_waters": 1, "hydrogen_bonds_taken_from_them": 4, "ωB97M-V_charge_on_them_e": -0.36, "ωB97M-V_chemical_potential_less_that_with_no_outer_waters_kJ_per_mol": -36.6}]}, {"species": "[Bi(HO₂)₂(H₂O)₄]⁺", "spin": "singlet", "coordination_number": 6, "shape": "irregular, and nearest to octahedral", "opposite_each_other": ["H₂O and H₂O"], "bonds_to_the_centre": [{"donor": "O of HO₂", "B3LYP-D4_lengths_Å": [2.215, 2.221], "ωB97M-V_bond_orders": [0.58, 0.57]}, {"donor": "H₂O", "B3LYP-D4_lengths_Å": [2.463, 2.513, 2.684, 2.686], "ωB97M-V_bond_orders": [0.27, 0.23, 0.15, 0.15]}], "ωB97M-V_charges_e": {"Bi": 1.76, "HO₂, on average": -0.6, "H₂O, on average": 0.11}, "the_ligands'_movable_protons_are_on": {"O": 2}, "most_positive_proton": {"on": "O", "ωB97M-V_charge_e": 0.435, "B3LYP-D4_bond_length_Å": 0.973}, "ωB97M-V_levels_eV": {"highest filled": -9.701, "lowest empty": 0.492}, "ωB97M-V_dipole_D": 12.13, "ωB97M-V_SMD_solvation_energy_kJ_per_mol": -393.7, "CCSD_T1_diagnostic": 0.0159, "B3LYP-D4_zero_point_energy_kJ_per_mol": 341.2, "symmetry_number": 2, "searched": {"relaxations by the learned potential": 528, "constitutions ranked by DFT": 80, "forms that DFT began to relax": 19}, "other_forms": [{"form": "[Bi(HO₂)₂(H₂O)₃]⁺", "spin": "singlet", "shape": "square pyramidal", "donors": {"O of HO₂": 2, "H₂O": 3}, "the_ligands'_movable_protons_are_on": {"O": 2}, "free_energy_above_it_with_no_outer_waters_kJ_per_mol": {"ωB97M-V": -2.1, "PBE0-D3(BJ)": -4.2, "r²SCAN-D4": 1.2, "LC-ωPBE-D3(BJ)": -7.0}}, {"form": "[Bi(HO₂)₂(H₂O)₅]⁺", "spin": "singlet", "shape": "pentagonal bipyramidal", "donors": {"O of HO₂": 2, "H₂O": 5}, "the_ligands'_movable_protons_are_on": {"O": 2}, "free_energy_above_it_with_no_outer_waters_kJ_per_mol": {"ωB97M-V": 14.8, "PBE0-D3(BJ)": 13.9, "r²SCAN-D4": 11.2, "LC-ωPBE-D3(BJ)": 18.4}}], "B3LYP-D4_harmonic_wavenumbers_cm⁻¹": "18i 25 36 64 72 81 93 98 119 136 158 165 175 184 192 210 218 252 257 279 328 352 368 406 411 417 420 436 449 529 565 720 795 931 935 1342 1420 1567 1569 1571 1572 3458 3508 3669 3732 3747 3748 3781 3812 3826 3828", "B3LYP-D4_atoms_Å": "Bi 0.000 0.000 0.000; O 1.163 -1.684 0.847; O 2.588 -1.518 0.654; O 1.932 -1.381 -2.000; O 1.305 -0.094 -1.796; O -1.512 -1.349 1.759; O 1.906 1.064 1.141; O 0.208 2.469 -1.037; O -0.999 -1.864 -1.357; H -0.665 2.788 -1.319; H 2.278 1.805 0.633; H -1.474 -2.504 -0.799; H -2.409 -1.523 1.432; H 1.180 -1.972 -2.200; H 2.673 -1.638 -0.322; H 2.564 0.333 1.082; H -1.143 -2.227 1.953; H -1.650 -1.552 -2.008; H 0.744 2.469 -1.848", "forms_compared_with_outer_waters": {"about": "Each is from its own search, and as DFT left it. Their free energies are by ωB97M-V and the learned potential's vibrations, and are unsure by about 10 kJ/mol. ", "forms": [{"form": "[Bi(HO₂)₂(H₂O)₄]⁺", "spin": "singlet", "shape": "octahedral", "donors": {"O of HO₂": 2, "H₂O": 4}, "the_ligands'_movable_protons_are_on": {"O": 2}, "free_energy_kJ_per_mol": 0}, {"form": "[Bi(HO₂)₂(H₂O)₆]⁺", "spin": "singlet", "shape": "dodecahedral", "donors": {"O of HO₂": 2, "H₂O": 6}, "the_ligands'_movable_protons_are_on": {"O": 2}, "free_energy_kJ_per_mol": 3}, {"form": "[Bi(HO₂)₂(H₂O)₅]⁺", "spin": "singlet", "shape": "pentagonal bipyramidal", "donors": {"O of HO₂": 2, "H₂O": 5}, "the_ligands'_movable_protons_are_on": {"O": 2}, "free_energy_kJ_per_mol": 3}]}, "its_clusters_with_outer_waters": [{"hydrogen_bonds_given_to_the_outer_waters": 7, "hydrogen_bonds_taken_from_them": 6, "ωB97M-V_charge_on_them_e": 0.16, "B3LYP-D4_bonds_to_the_centre_Å": {"O of HO₂": [2.256, 2.266], "H₂O": [2.415, 2.473, 2.657, 2.68]}, "ωB97M-V_chemical_potential_less_that_with_no_outer_waters_kJ_per_mol": -9.0}], "the_first_cluster's_B3LYP-D4_atoms_Å": "Bi 0.000 0.000 0.000; O 0.933 -2.048 0.153; O 2.169 -2.209 -0.578; O 0.902 -1.148 -2.764; O 0.977 0.101 -2.042; O -1.732 -1.167 1.642; O 2.246 0.556 0.874; O -0.231 2.573 -0.715; O -1.559 -1.016 -1.540; H -1.165 2.750 -0.436; H 2.438 1.498 0.617; H -2.023 -1.795 -1.132; H -2.274 -1.775 1.090; H -0.057 -1.358 -2.702; H 1.874 -2.079 -1.510; H 2.895 0.001 0.408; H -1.339 -1.748 2.344; H -2.273 -0.332 -1.762; H -0.231 2.595 -1.704; O -2.941 1.206 2.300; H -2.514 0.333 2.121; H -2.419 1.600 3.015; O -2.543 1.900 -4.419; H -2.898 2.780 -4.617; H -1.605 2.054 -4.138; O -0.499 -4.273 0.811; H -0.611 -4.066 1.759; H 0.080 -3.536 0.492; O -0.592 -2.922 3.366; H -0.815 -2.997 4.305; H 0.364 -2.660 3.319; O 1.925 -2.209 2.699; H 2.209 -1.319 2.956; H 1.604 -2.112 1.767; O 3.287 1.599 -2.262; H 3.126 2.193 -1.500; H 2.534 0.964 -2.214; O -3.369 0.810 -2.034; H -3.233 1.495 -1.339; H -3.137 1.248 -2.890; O -0.049 2.173 -3.408; H 0.308 1.325 -3.036; H 0.731 2.610 -3.824; O 2.354 3.071 -0.018; H 1.383 3.111 -0.190; H 2.583 3.858 0.499; O 2.360 3.225 -4.267; H 2.674 2.913 -5.129; H 2.800 2.636 -3.601; O -2.840 2.637 0.011; H -2.903 2.155 0.880; H -3.385 3.432 0.103; O -2.677 -3.028 -0.166; H -1.963 -3.649 0.142; H -3.464 -3.559 -0.360"}], "run_times": ["a search by a learned potential (OrbMol-v2, with a cheap continuum), with single points by B3LYP-D4 in C-PCM water in PySCF, 4 runs (3 to 22 atoms): 18 to 317 s each on 8 vCPUs (AMD EPYC).", "relaxation of the likeliest forms by B3LYP-D4 in C-PCM water, in PySCF, 6 runs (19 to 25 atoms): 191 to 989 s each on 8 vCPUs (AMD EPYC, Intel Xeon).", "a search by a learned potential (OrbMol-v2, with a cheap continuum), with single points and forces by B3LYP-D4 in C-PCM water in PySCF, 4 runs (19 to 25 atoms): 322 to 586 s each on 8 vCPUs (AMD EPYC, Intel Xeon).", "relaxation of the likeliest forms by B3LYP-D4 in C-PCM water, in PySCF, 2 runs (3 atoms): 17 to 31 s each on 4 vCPUs (AMD EPYC).", "vibrations by B3LYP-D4 in C-PCM water, in PySCF, 2 runs (3 atoms): 5 to 7 s each on 4 vCPUs (AMD EPYC).", "def2-TZVPD single points in PySCF, in four functionals in SMD water, and in ωB97M-V also in C-PCM and a vacuum, 19 runs (3 to 25 atoms): 11 to 1,014 s each on 4 vCPUs (AMD EPYC, Intel Xeon).", "vibrations by B3LYP-D4 in C-PCM water, in PySCF, 6 runs (16 to 25 atoms): 210 to 833 s each on 16 vCPUs (AMD EPYC, Intel Xeon).", "a search of outer waters by a learned potential (OrbMol-v2, with a cheap continuum), 8 runs (39 to 61 atoms): 526 to 1,331 s each on 32 vCPUs (AMD EPYC, Intel Xeon).", "relaxation with outer waters by B3LYP-D4 in C-PCM water, in PySCF, 8 runs (39 to 61 atoms): 289 to 1,167 s each on 16 vCPUs (AMD EPYC, Intel Xeon).", "def2-TZVPD single points in PySCF, in three functionals in SMD water, 4 runs (55 to 61 atoms): 813 to 983 s each on 32 vCPUs (AMD EPYC).", "def2-TZVPD single points in PySCF, in three functionals in SMD water (55 atoms): 1,280 s on 16 vCPUs (AMD EPYC).", "vibrations with outer waters by B3LYP-D4 in C-PCM water, in PySCF, 7 runs (39 to 55 atoms): 663 to 3,313 s each on 32 vCPUs (AMD EPYC).", "def2-TZVPD single points in PySCF, in three functionals in SMD water, 3 runs (39 atoms): 1,070 to 1,214 s each on 8 vCPUs (AMD EPYC).", "a search for forms with more bound waters by a learned potential (OrbMol-v2, with a cheap continuum), with single points by B3LYP-D4 in C-PCM water in PySCF (25 atoms): 69 s on 8 vCPUs (Intel Xeon)."]}